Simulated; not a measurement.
{"formula": "AgMoO2(PO4)", "space_group": "P2_1/c", "property": "point defect", "of": {"defect": "Nb on Mo's site", "site": ["Mo", "4e", 0.3759, 0.6019, 0.1311]}, "method": {"name": "HSE06 supercell at one k-point, with the atoms held where r²SCAN left them after a search in PBEsol, and corrected for its size", "program": "VASP 6.6.1, with our DFT code for the band gap and the permittivities, and pydefect 0.10.1 for the correction", "known_error": "Only two deep acceptors' levels were checked, which were 0.06 and 0.13 eV deeper than measured; it binds localised holes less deeply than our study in r²SCAN, by up to 2 eV in the widest gaps."}, "notes": ["Charges from +1 to −1 were calculated, in a supercell of 144 atoms whose images lie 12.7 Å apart. There, at one mean-value k-point, away from Γ, VASP relaxed eleven defect structures with PBEsol, and then, with r²SCAN, the best at each charge that the defect held. A relaxation stops, often at its first step in the second functional, once it is predicted to gain under 4 meV more in the first or 8 meV in the second, and that gain is counted. One that runs out of steps may have up to 50 meV left. The size correction (after Kumagai and Oba) uses a static permittivity of 12.9 to 18.3 by axis. Of two sites it is on the one that is lowest at a charge of −1, by 0.15 eV in PBEsol. Its other charges were started only there, and on another site its levels may differ.", "VASP then ran HSE06 on four of the defect's structures and on the perfect cell, with the atoms held. Those are the states that were stable in r²SCAN or might become so, with any other spin that lay lowest in PBEsol but that neither of the two could hold, and the hybrid hasn't tested any other charge. The valence-band top is the perfect cell's highest level, moved by r²SCAN's step from its k-point to the true top, and the gap of 3.4 eV is HSE06's by our DFT code.", "The remaining notes are on the crystal's structure and ground state.", "r²SCAN puts Cu's and Ag's filled d levels too high, so such a compound's gap is typically 0.8 to 1.5 eV too narrow, and can close."], "caution": "Some of these results are doubtful; see the notes after them.", "values": {"stable_charges": null, "transition_levels": null}, "structure": {"cell": {"a": 6.346, "b": 11.924, "c": 13.408, "beta": 115.66}, "sites": [["Ag", "4e", 0.0829, 0.213, 0.1255], ["Ag", "4e", 0.3725, 0.7019, 0.8587], ["Mo", "4e", 0.1438, 0.1014, 0.8851], ["Mo", "4e", 0.3759, 0.6019, 0.1311], ["P", "4e", 0.1897, 0.1129, 0.4356], ["P", "4e", 0.3663, 0.5414, 0.6233], ["O", "4e", 0.0373, 0.1644, 0.7556], ["O", "4e", 0.0626, 0.5683, 0.1208], ["O", "4e", 0.1072, 0.9613, 0.8581], ["O", "4e", 0.1492, 0.6164, 0.5959], ["O", "4e", 0.1957, 0.2374, 0.4656], ["O", "4e", 0.2741, 0.6752, 0.0078], ["O", "4e", 0.2918, 0.0704, 0.0624], ["O", "4e", 0.2955, 0.096, 0.3526], ["O", "4e", 0.3342, 0.0509, 0.5429], ["O", "4e", 0.444, 0.7037, 0.2316], ["O", "4e", 0.4765, 0.1083, 0.9174], ["O", "4e", 0.4961, 0.5248, 0.7476]], "relaxed_in": "r²SCAN", "starting_structure": "a calculated one from the Materials Project"}, "ground_state": {"method": "r²SCAN", "program": "our DFT code", "energy_above_hull_meV_per_atom": 0, "magnetic_order": "none"}, "notes_on_the_results": {"notes": ["Its levels in HSE06 aren't settled, since not every run finished soundly.", "Counting from the valence-band top, the study from r²SCAN's energies, in the same gap, has (0/−1) at 1.21 eV. That study's energy at a charge of 0 isn't plain r²SCAN's, whose self-interaction tends to spread a carrier. The trapped hole's energy is taken from its orbital, as calculated in the same structure without that carrier.", "These further numbers aren't settled. By HSE06's own states, at +1, 0 and −1, (+1/0) lies 0.41 eV above the valence-band top, and (0/−1) lies 0.89 eV above the valence-band top."]}, "run_times": {"this_property": ["Our DFT code, r²SCAN single point (72 atoms, 12 k-points): 20 s on 16 vCPUs (Intel Xeon).", "Our DFT code, HSE06 single point with band energies (72 atoms, 6 k-points, bands at 1 k-point): 4.4 min on 32 vCPUs (Intel Xeon).", "Our DFT code, r²SCAN single point with band energies (72 atoms, 24 k-points, bands at 4 k-points): 16 s on 16 vCPUs (AMD EPYC).", "Our DFT code, r²SCAN DFPT Γ-point phonons, permittivity and Born charges with their ground state (72 atoms, 20 k-points, further k-points of its own for the field's response): 19 min on 16 vCPUs (Intel Xeon).", "pydefect, finite-size charge corrections, 21 runs: 2 to 4 s each on 4 vCPUs, summing to 48 s.", "Its runs, timed or not, include those on the perfect crystal, and the semilocal search for the defect's structures."]}}